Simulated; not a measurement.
{"material": "amorphous SiO₂/largely crystalline HfO₂ with an oxide layer of 50% Ba and 50% Tl", "family": "dipole layers between amorphous silica and largely crystalline hafnia", "design": {"dopant": "Tl", "codopant": "Ba", "share": 50}, "added_cations_1e14_per_cm2": {"Ba": 3.63, "Tl": 3.63}, "method": "Learned potentials made this structure. NEP89 quenched the two films, and PET-MAD relaxed them, and then, with every mass set to 25 u, melted the middle of the stack at 5000 K, held it at 3200 K for 4.5 ps, cooled it to 1400 K in 9 ps and then to 100 K, and relaxed it. r²SCAN at 500 eV (PAW, Γ point, dipole correction) then relaxed it for up to 12 steps, towards 0.12 eV/Å. Atoms tagged 0 stayed where the potentials put them, and those tagged 2 moved as one body. The undoped stacks' and crystalline oxides' values were calculated beforehand in the DFT code, with the same PAW files. A threshold shift is the vacuum step of a blank, which is the same stack with a layer of HfO₂, less this stack's.", "check_against_measurements": "This method missed its check: for six elements, differences between mean shifts were 0.32 V off, where 0.25 was allowed and predicting no change gives 0.44. That supports a large change's direction, and not its size. The other quantities are unchecked. No measured shift was compared for Ba. No measured shift was compared for Tl.", "limits": "There is no silicon channel, gate metal or fixed charge, and the layer was put at the interface by hand. The potentials have no explicit long-range electrostatics. PET-MAD's energies favour large dipoles more than r²SCAN's do, so it probably exaggerates differences between layers. The slab's free faces can set its gap. The melt's height is fixed by an assumed volume for each oxide, which the added thickness mostly repeats.", "note": "This is one small glass. Its step scatters from glass to glass by 0.6 to 1.2 V, depending on the layer, so only the mean of many is a prediction. A state's shares are as the DFT code divides it among the atoms, and another division would give other shares.", "zero_of_the_shifts": "The blank only adds HfO₂ to HfO₂, which should shift nothing, yet its vacuum step lies 0.26 ± 0.05 V from that of the stack with no layer, for an unknown cause. So the zero of these shifts is unsure by about that much, and those from the blank were mostly more negative than the measured ones.", "threshold_shift_of_all_cells_V": {"mean": -1.198, "standard_error": 0.087, "cells": 123, "mean_from_the_stack_with_no_layer": -0.944}, "r2SCAN": {"vacuum_step_hafnia_less_silica_eV": -1.646, "slab_gap_eV": 3.361, "highest_filled_state_shares": {"O": 0.61, "Si": 0.02, "Hf": 0.01, "Tl": 0.34, "Ba": 0.01}, "lowest_empty_state_shares": {"O": 0.39, "Si": 0.0, "Hf": 0.61, "Tl": 0.0, "Ba": 0.0}, "threshold_shift_V": 0.307, "largest_force_left_eV_per_angstrom": 0.118, "dopants": {"Ba": {"effective_coordination_number": 4.61, "oxygen_bond_angstrom": 2.631, "share_of_its_oxygens_on_Si": 0.71, "share_of_its_oxygens_on_Hf": 0.36}, "Tl": {"effective_coordination_number": 2.63, "oxygen_bond_angstrom": 2.557, "share_of_its_oxygens_on_Si": 0.67, "share_of_its_oxygens_on_Hf": 0.42}}, "Si_O_Si_bridges": 42, "oxygens_on_one_Si": 12, "O_O_bonds": 0}, "structure_from_the_learned_potentials": {"cell_angstrom": [10.5, 10.5, 30.0], "elements": "O Si O O O O Si O O O Si O O O Si O O Si O Si O Si O O O Si O Si Si O Si Si O O O O Si O O O O O Si O O O O O Si Si Si Si O O O O O O O O Si O O Si Si Si O O Si O Si O Hf O O O Hf Hf Hf O O O Hf Hf O O O Hf Hf O O Hf O O O O Hf O O Hf Hf Hf O O O O O O Hf O Hf O O O O O Hf O Hf Hf O Hf O Hf O O O O O O Hf O Hf O O O O O Hf Hf O O O O Tl Tl O O O O O Ba O Ba Tl Ba Tl Ba", "tags": "10101111011001011011101010001011110111000010000100101010010000010110110022222221112212211212111112211222112221112121212121212121221122121211121111111111111111", "positions_angstrom": [[2.154, 3.198, 13.409], [9.276, 6.598, 9.102], [2.904, 0.139, 11.554], [2.996, 5.014, 5.385], [6.688, 10.403, 11.109], [0.24, 0.25, 13.04], [1.471, 5.24, 15.782], [7.138, 9.628, 13.635], [1.563, 6.036, 7.116], [8.828, 6.331, 10.612], [10.254, 1.453, 12.126], [9.256, 2.443, 7.669], [2.486, 1.594, 9.109], [6.934, 7.765, 11.676], [8.118, 1.306, 7.558], [7.135, 2.642, 11.259], [2.332, 6.426, 15.186], [5.619, 5.34, 8.656], [4.849, 9.092, 12.403], [3.425, 0.68, 10.134], [9.991, 2.752, 13.137], [3.418, 9.474, 7.639], [4.55, 1.866, 10.449], [8.483, 7.932, 8.584], [3.5, 10.474, 14.236], [4.455, 5.193, 6.088], [5.246, 6.572, 5.726], [1.819, 4.564, 6.452], [3.976, 4.112, 17.159], [4.248, 5.209, 7.746], [3.384, 9.676, 12.829], [1.245, 3.497, 10.488], [4.978, 3.601, 12.298], [0.434, 4.689, 14.584], [0.328, 7.123, 9.048], [6.967, 3.044, 13.947], [6.455, 9.234, 12.244], [2.831, 3.863, 10.505], [0.644, 3.569, 8.957], [4.739, 2.2, 7.802], [10.146, 8.079, 6.674], [4.772, 8.794, 7.063], [7.936, 6.512, 12.004], [6.522, 4.073, 8.137], [7.016, 1.912, 6.524], [3.622, 9.763, 9.242], [6.17, 6.789, 8.184], [9.052, 0.948, 11.119], [5.922, 2.996, 7.046], [5.887, 7.631, 6.81], [7.519, 1.206, 10.615], [8.675, 8.676, 7.158], [2.401, 8.42, 12.974], [8.685, 10.321, 7.207], [0.653, 4.558, 11.646], [0.257, 4.085, 6.349], [2.465, 3.141, 6.974], [8.916, 6.91, 13.194], [2.119, 8.528, 7.492], [7.323, 1.287, 8.973], [10.026, 3.853, 7.803], [3.101, 0.407, 6.906], [5.366, 3.873, 5.786], [6.622, 3.591, 12.501], [0.922, 7.451, 7.555], [0.744, 3.862, 13.171], [0.85, 2.038, 11.057], [9.201, 5.213, 8.203], [4.376, 3.483, 10.796], [7.151, 5.123, 12.275], [3.167, 1.871, 7.654], [7.318, 8.254, 6.32], [9.646, 2.438, 23.085], [8.291, 9.442, 24.546], [3.04, 5.938, 24.556], [8.29, 5.938, 24.547], [9.658, 5.937, 23.079], [6.989, 4.185, 24.185], [9.658, 9.439, 23.077], [9.339, 5.963, 20.876], [4.215, 0.642, 18.922], [6.916, 9.503, 20.443], [1.744, 7.688, 24.186], [6.996, 7.688, 24.177], [0.14, 2.332, 17.245], [8.232, 0.702, 22.596], [5.841, 2.44, 24.614], [10.491, 2.659, 19.131], [7.956, 7.716, 20.451], [2.982, 4.18, 22.605], [9.09, 4.228, 18.88], [1.736, 0.69, 24.193], [6.804, 0.841, 18.637], [4.172, 9.44, 21.02], [6.614, 7.607, 18.767], [4.076, 7.921, 18.888], [5.604, 9.503, 18.696], [0.588, 2.438, 24.615], [5.511, 4.186, 22.801], [5.487, 2.366, 19.051], [2.754, 3.971, 20.507], [4.406, 5.938, 23.083], [0.262, 4.186, 22.803], [5.85, 5.943, 24.605], [0.521, 5.662, 17.041], [9.364, 2.509, 20.939], [2.995, 7.69, 22.601], [5.51, 0.692, 22.801], [4.394, 2.44, 23.092], [0.754, 9.628, 17.333], [3.045, 0.653, 20.522], [3.821, 5.902, 20.705], [5.852, 9.437, 24.607], [5.466, 9.495, 16.811], [5.521, 7.69, 22.789], [9.626, 0.651, 19.117], [6.989, 0.691, 24.184], [6.864, 2.397, 20.625], [4.406, 9.44, 23.085], [0.13, 9.242, 19.116], [3.032, 2.441, 24.574], [2.888, 7.877, 20.473], [8.233, 4.179, 22.597], [7.839, 4.249, 20.498], [0.599, 5.942, 24.61], [1.731, 9.661, 20.288], [3.04, 9.441, 24.557], [4.198, 2.45, 20.927], [0.262, 0.692, 22.802], [2.981, 0.702, 22.606], [5.359, 6.113, 19.105], [6.745, 6.028, 20.753], [1.738, 4.185, 24.192], [8.283, 2.44, 24.565], [1.706, 2.136, 20.177], [0.273, 7.689, 22.792], [6.306, 4.268, 19.032], [8.246, 7.69, 22.592], [8.062, 0.699, 20.442], [10.337, 5.939, 18.904], [9.401, 9.359, 20.959], [0.598, 9.436, 24.608], [3.678, 3.802, 18.776], [1.249, 7.331, 19.464], [3.599, 6.173, 13.05], [9.148, 0.584, 16.667], [1.059, 4.507, 19.689], [5.172, 4.803, 10.114], [4.639, 5.59, 17.24], [2.57, 4.061, 16.312], [9.254, 7.715, 18.825], [1.591, 1.507, 15.124], [4.97, 2.84, 16.946], [5.787, 0.971, 15.054], [8.31, 4.454, 15.433], [0.166, 8.454, 11.984], [7.947, 8.044, 15.247], [2.998, 8.496, 16.309]]}, "structure_after_r2SCAN": {"cell_angstrom": [10.5, 10.5, 30.0], "elements": "O Si O O O O Si O O O Si O O O Si O O Si O Si O Si O O O Si O Si Si O Si Si O O O O Si O O O O O Si O O O O O Si Si Si Si O O O O O O O O Si O O Si Si Si O O Si O Si O Hf O O O Hf Hf Hf O O O Hf Hf O O O Hf Hf O O Hf O O O O Hf O O Hf Hf Hf O O O O O O Hf O Hf O O O O O Hf O Hf Hf O Hf O Hf O O O O O O Hf O Hf O O O O O Hf Hf O O O O Tl Tl O O O O O Ba O Ba Tl Ba Tl Ba", "tags": "10101111011001011011101010001011110111000010000100101010010000010110110022222221112212211212111112211222112221112121212121212121221122121211121111111111111111", "positions_angstrom": [[1.881, 3.332, 13.356], [9.276, 6.598, 9.102], [2.768, 0.195, 11.481], [2.996, 5.014, 5.385], [6.608, 10.327, 10.99], [0.174, 0.378, 13.131], [1.073, 5.411, 15.455], [6.962, 9.59, 13.51], [1.563, 6.036, 7.116], [8.778, 6.356, 10.596], [10.158, 1.474, 12.102], [9.256, 2.443, 7.669], [2.486, 1.594, 9.109], [6.75, 7.681, 11.585], [8.118, 1.306, 7.558], [7.114, 2.563, 11.271], [1.974, 6.508, 14.779], [5.619, 5.34, 8.656], [4.688, 9.088, 12.233], [3.416, 0.682, 10.108], [9.731, 2.821, 12.944], [3.418, 9.474, 7.639], [4.547, 1.85, 10.448], [8.483, 7.932, 8.584], [3.393, 10.514, 14.087], [4.455, 5.193, 6.088], [5.246, 6.572, 5.726], [1.819, 4.564, 6.452], [3.594, 4.311, 16.77], [4.248, 5.209, 7.746], [3.248, 9.701, 12.704], [1.203, 3.491, 10.481], [4.963, 3.57, 12.298], [0.008, 4.818, 14.342], [0.328, 7.123, 9.048], [6.943, 3.022, 13.935], [6.301, 9.171, 12.12], [2.797, 3.829, 10.548], [0.644, 3.569, 8.957], [4.739, 2.2, 7.802], [10.146, 8.079, 6.674], [4.772, 8.794, 7.063], [7.838, 6.51, 11.957], [6.522, 4.073, 8.137], [7.016, 1.912, 6.524], [3.622, 9.763, 9.242], [6.17, 6.789, 8.184], [8.998, 0.809, 11.127], [5.922, 2.996, 7.046], [5.887, 7.631, 6.81], [7.479, 1.135, 10.599], [8.675, 8.676, 7.158], [2.239, 8.476, 12.863], [8.685, 10.321, 7.207], [0.518, 4.601, 11.512], [0.257, 4.085, 6.349], [2.465, 3.141, 6.974], [8.755, 7.007, 13.152], [2.119, 8.528, 7.492], [7.323, 1.287, 8.973], [10.026, 3.853, 7.803], [3.101, 0.407, 6.906], [5.366, 3.873, 5.786], [6.613, 3.552, 12.483], [0.922, 7.451, 7.555], [0.456, 3.93, 13.035], [0.75, 2.035, 11.02], [9.201, 5.213, 8.203], [4.355, 3.468, 10.795], [7.142, 5.076, 12.227], [3.167, 1.871, 7.654], [7.318, 8.254, 6.32], [9.164, 2.59, 22.642], [7.809, 9.594, 24.103], [2.558, 6.09, 24.112], [7.808, 6.09, 24.104], [9.176, 6.089, 22.635], [6.507, 4.338, 23.742], [9.176, 9.591, 22.634], [8.878, 6.113, 20.446], [3.726, 0.804, 18.462], [6.469, 9.649, 20.036], [1.262, 7.84, 23.742], [6.514, 7.841, 23.734], [-0.218, 2.492, 16.804], [7.75, 0.854, 22.152], [5.359, 2.592, 24.17], [10.048, 2.799, 18.68], [7.495, 7.852, 20.019], [2.5, 4.332, 22.161], [8.668, 4.372, 18.44], [1.254, 0.842, 23.75], [6.326, 0.983, 18.233], [3.727, 9.599, 20.556], [6.142, 7.731, 18.404], [3.605, 8.018, 18.468], [5.12, 9.625, 18.362], [0.106, 2.59, 24.172], [5.029, 4.338, 22.358], [5.04, 2.511, 18.656], [2.296, 4.136, 20.08], [3.924, 6.09, 22.64], [-0.22, 4.338, 22.359], [5.368, 6.095, 24.162], [0.135, 5.936, 16.673], [8.908, 2.656, 20.496], [2.513, 7.842, 22.158], [5.028, 0.844, 22.358], [3.912, 2.592, 22.649], [0.388, 9.789, 16.94], [2.573, 0.807, 20.073], [3.377, 6.063, 20.324], [5.37, 9.589, 24.164], [5.088, 9.532, 16.489], [5.039, 7.842, 22.346], [9.185, 0.806, 18.668], [6.507, 0.843, 23.741], [6.405, 2.541, 20.22], [3.924, 9.592, 22.642], [-0.326, 9.403, 18.693], [2.55, 2.593, 24.13], [2.424, 8.025, 20.044], [7.751, 4.331, 22.153], [7.403, 4.377, 20.054], [0.117, 6.094, 24.166], [1.273, 9.817, 19.863], [2.558, 9.593, 24.114], [3.736, 2.594, 20.487], [-0.22, 0.845, 22.359], [2.499, 0.854, 22.163], [4.909, 6.22, 18.713], [6.287, 6.138, 20.34], [1.256, 4.337, 23.748], [7.801, 2.592, 24.121], [1.279, 2.304, 19.68], [-0.209, 7.841, 22.349], [5.919, 4.391, 18.577], [7.764, 7.842, 22.148], [7.615, 0.847, 19.986], [9.889, 6.106, 18.506], [8.94, 9.515, 20.521], [0.116, 9.588, 24.165], [3.34, 4.102, 18.414], [0.765, 7.494, 19.102], [3.351, 6.179, 12.745], [8.975, 0.641, 16.024], [0.617, 4.668, 19.263], [5.146, 4.781, 10.103], [4.309, 5.758, 16.768], [2.127, 4.255, 16.071], [8.793, 7.875, 18.391], [1.675, 1.668, 15.134], [4.469, 2.959, 16.551], [5.645, 0.986, 14.883], [8.066, 4.512, 15.481], [-0.068, 8.594, 12.01], [7.582, 7.995, 15.206], [2.63, 8.574, 15.881]]}, "run_times": ["melt and quench of 2 cells with the learned potential PET-MAD, 64 runs (158 atoms): 1,939 to 5,186 s each on 4 vCPUs (AMD EPYC, Intel Xeon).", "r²SCAN relaxation, 123 runs (158 atoms): 122 to 1,612 s each on 16 vCPUs (AMD EPYC, Intel Xeon).", "HSE06 single point, 4 runs (158 atoms): 371 to 1,193 s each on 16 vCPUs (AMD EPYC, Intel Xeon)."]}